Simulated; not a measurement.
{"formula": "Ti5Si3", "space_group": "P6_3/mcm", "property": "phonon-limited electrical resistivity", "method": {"name": "Harmonic phonons and their coupling to the electrons by linear response in r²SCAN, without spin–orbit coupling, and then the Boltzmann equation, whose result our own script scales to the converged plasma energy", "program": "dft", "known_error": "In our tests it gave 0.35 to 1.6 times the measured resistivities of 37 compounds, and typically 0.85 times."}, "notes": ["The mesh of phonons stands for a supercell 15 Å wide. The electrons' smearing of 0.4 eV, with which the phonons were calculated, can hide a weak charge-density wave.", "The resistivity that is given without an axis is the inverse of the conductivity's mean over directions, the mean free path is a mean too, and the plasma energy a root mean square.", "In our tests on 20 superconductors, λ in r²SCAN was typically 1.5 times the value inferred from experiment."], "structure": {"cell": {"a": 7.446, "c": 5.109}, "sites": [["Ti", "4d", "1/3", "2/3", 0], ["Ti", "6g", 0.2505, 0, 0.25], ["Si", "6g", 0.608, 0, 0.25]], "relaxed_in": "r²SCAN", "starting_structure": "a measured one from the Crystallography Open Database"}, "values": {"resistivity_300K_microohm_cm": 46, "resistivity_by_axis_300K_microohm_cm": {"a": 63, "c": 30}, "resistivity_rise_300K_percent_per_K": 0.39, "resistivity_77K_microohm_cm": 4.9, "resistivity_of_8nm_wire_along_best_of_three_axes_300K_microohm_cm": 38, "current_weighted_mean_free_path_300K_nm": 4.8, "drude_lifetime_300K_fs": 16, "electronic_thermal_conductivity_by_wiedemann_franz_300K_W_per_m_K": 16, "plasma_energy_eV": 2.6, "root_mean_square_fermi_speed_1e6_m_per_s": 0.29, "states_of_both_spins_at_fermi_level_per_eV_per_atom": 0.46, "electron_phonon_coupling_lambda": 0.26, "transport_electron_phonon_coupling": 0.27, "phonon_energy_below_which_half_of_the_transport_coupling_lies_meV": 23}, "measured": ["Measured: resistivity 50 μΩ cm (D8_8).", "Measured: resistivity 55 μΩ cm (298 K).", "Measured: resistivity 55 μΩ cm (D8_8, Mn5Si3 type).", "Measured: resistivity 50 μΩ cm (hexagonal, 293 K).", "Measured: resistivity 54.9 μΩ cm."], "ground_state": {"method": "r²SCAN", "program": "dft", "energy_above_hull_meV_per_atom": 0, "magnetic_order": "none"}, "notes_on_the_results": {"notes": ["In μΩ cm, the resistivity is 1207 times the transport coupling, λ_tr, over the square of the plasma energy in eV, times 0.91 for how fully 300 K excites the phonons, and times 1.00 for the rest: the current favours the states that scatter least, and the bands change within kT of the Fermi level. The rise with temperature and the value at 77 K are by Ziman's formula, which at 77 K lay 10 to 80% above the full Boltzmann equation in our tests.", "The wire is a square one along c, the best of three directions at right angles, whose walls scatter every electron diffusely.", "The mean free path isn't scaled to the converged plasma energy, and its convergence with the mesh for the Fermi surface wasn't checked. With an eighth of the points on the mesh for the Fermi surface, the resistivity comes out 5% higher, and changes by up to 7% along single directions, and the wire's differs by 2%. That is usually mostly the coarser mesh's own error, and no error bar. The full mesh's density of states is within 3% of the converged one. The phonons' own mesh wasn't refined. The phonons were calculated directly at only some of the wavevectors that would double the primitive cell, so an instability there could be missed. They are only interpolated at q = (0, 0, 0.5) and q = (0.5, 0, 0.5) in the reciprocal axes of the cell that is given."]}, "run_times": {"this_property": ["r²SCAN single point, 2 runs (16 atoms): 6 s (45 k-points) and 16 s (490 k-points) on 4 vCPUs (AMD EPYC).", "r²SCAN relaxation (16 atoms, 200 k-points, 2 steps): 9 s on 16 vCPUs (Intel Xeon).", "r²SCAN DFPT electron–phonon coupling with its ground state, Boltzmann resistivity and Eliashberg equations (16 atoms, 96 k-points, 12-point q-mesh, 2,592-point fine k- and q-mesh): 4.7 h on 60 vCPUs (Intel Xeon).", "Together these used 281 vCPU-hours."]}}